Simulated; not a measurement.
{"formula": "MgBeSn2P4", "space_group": "I-4", "property": "point defect", "of": {"defect": "Mg vacancy"}, "method": {"name": "HSE06 supercell at one k-point, with the atoms held where r²SCAN left them after a search in PBEsol, and corrected for its size", "program": "VASP 6.6.1, with our DFT code for the band gap and the permittivities, and pydefect 0.10.1 for the correction", "known_error": "This sort of defect wasn't checked systematically, but donors' levels deeper than 0.1 eV were 0.3 eV from measured ones on average, and anion vacancies' 0.5 eV."}, "notes": ["Charges from +2 to −2 were calculated, in a supercell of 48 atoms whose images lie 10.5 Å apart. There, at one mean-value k-point, away from Γ, VASP relaxed 23 defect structures with PBEsol, and then, with r²SCAN, the best at each charge that the defect held. A relaxation stops, often at its first step in the second functional, once it is predicted to gain under 4 meV more in the first or 8 meV in the second, and that gain is counted. One that runs out of steps may have up to 50 meV left. The size correction (after Kumagai and Oba) uses a static permittivity of 11.4 to 11.7 by axis.", "At a charge of 0 or above, the vacancy's holes can bond the anions around it in many ways. So further starting structures brought those anions together, or moved one towards the empty site. The most promising new structures, if any, were also relaxed in r²SCAN, and count where it finds them clearly lower. A still lower one isn't ruled out.", "The remaining notes are on the crystal's structure and ground state.", "The gap in r²SCAN is typically 20 to 30% too narrow, by our tests."], "caution": "Some of these results are doubtful; see the notes after them.", "values": {"host_band_gap_eV": 1.88, "stable_charges": null, "transition_levels": [{"charges": "+2/+1", "above_valence_band_eV": null, "below_conduction_band_eV": null}, {"charges": "+1/0", "above_valence_band_eV": null, "below_conduction_band_eV": null}, {"charges": "0/-2", "above_valence_band_eV": 1.1, "below_conduction_band_eV": 0.78}]}, "structure": {"cell": {"a": 5.613, "c": 11.34}, "sites": [["Mg", "2a", 0, 0, 0], ["Be", "2c", 0, 0.5, 0.25], ["Sn", "2b", 0, 0, 0.5], ["Sn", "2d", 0, 0.5, 0.75], ["P", "8g", 0.2251, 0.2739, 0.1346]], "relaxed_in": "r²SCAN", "starting_structure": "a calculated one from the Open Quantum Materials Database"}, "ground_state": {"method": "r²SCAN", "program": "our DFT code", "energy_above_hull_meV_per_atom": 30, "magnetic_order": "none"}, "notes_on_the_results": {"notes": ["VASP then ran HSE06 on five of the defect's structures and on the perfect cell, with the atoms held. Those are the states that were stable in r²SCAN or might become so, and the hybrid hasn't tested any other charge. The valence-band top is the perfect cell's highest level, moved by r²SCAN's step from its k-point to the true top, and the gap of 1.9 eV is HSE06's by our DFT code. These values leave out spin–orbit coupling, which narrows the ground state's gap by 0.02 eV.", "A hybrid can put a charge's structures and spins in another order than r²SCAN does, and tends to favour bonds between anions. So any other one that r²SCAN had relaxed was to be repeated too, if by r²SCAN's differences of energy it would come within 0.2 eV of being stable in HSE06, or within 0.8 eV where it has more such bonds than r²SCAN's choice. None came so near.", "The level (0/−2) lies 1.10 eV above the valence-band top and 0.78 eV below the conduction-band bottom. It takes more than one electron at once (negative U), and there the charge −1 lies 0.22 eV higher.", "At a charge of −2, its 4 nearest P (at first 2.51 Å away) move about 0.2 Å inwards. At a charge of 0, one P atom nearby moves 2.4 Å, into the empty site, and then has 3 P at 2.27 to 2.34 Å. At a charge of +1, with one unpaired electron and 51% of the atoms' spin on two Sn, one P atom nearby moves 2.5 Å, into the empty site, and then has 3 P at 2.27 to 2.31 Å. At a charge of +2, one P atom nearby moves 2.5 Å, into the empty site, and then has 3 P at 2.28 Å.", "At a charge of 0, +1 and +2 it has in effect become P on Mg's site beside a vacancy of P. No barrier to that change was calculated, so a plain vacancy may persist, with other levels. Only the nearest neighbours are listed, so longer bonds may be left out.", "The study in r²SCAN has these doubts, which the hybrid hasn't tested. With the Fermi level at the valence-band top, Sn on Mg's site and a distant vacancy of Sn together cost 0.9 eV less, so there this vacancy may turn into such a pair.", "Separate calculations, on this crystal or similar ones, suggest that, at a charge of +2, the vacancy may have a lower structure than this search found. So the values that this is estimated to change most aren't given, and others may be off by some tenths of an eV. The other values and notes are for the structures that were found, which may persist behind a barrier that wasn't calculated."]}, "run_times": {"this_property": ["Our DFT code, r²SCAN single point (8 atoms, 4×4×4 k-mesh): 4 s on 4 vCPUs (AMD EPYC).", "Our DFT code, HSE06 single point with band energies (8 atoms, 75 k-points, bands at 3 k-points): 85 s on 16 vCPUs (Intel Xeon).", "Our DFT code, r²SCAN single point with band energies (8 atoms, 5×5×5 k-mesh, bands at 4 k-points): 6 s on 4 vCPUs (Intel Xeon 6975P-C).", "Our DFT code, r²SCAN DFPT Γ-point phonons, permittivity and Born charges with their ground state (8 atoms, 75 k-points, further k-points of its own for the field's response): 62 s on 4 vCPUs (Intel Xeon Platinum 8488C).", "pydefect, finite-size charge corrections, 26 runs: 2 to 4 s each on 4 vCPUs, summing to 62 s.", "Its runs, timed or not, include those on the perfect crystal, and the semilocal search for the defect's structures."]}}